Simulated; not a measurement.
{"formula": "Ca2ZrIr3", "space_group": "P6_3/mmc", "property": "phonon-limited electrical resistivity", "method": {"name": "Harmonic phonons and their coupling to the electrons by linear response in r²SCAN, without spin–orbit coupling, and then the Boltzmann equation, whose result our own script scales to the converged plasma energy", "program": "dft", "known_error": "In our tests it gave 0.35 to 1.6 times the measured resistivities of 37 compounds, and typically 0.85 times."}, "notes": ["The mesh of phonons stands for a supercell 11 Å wide. The electrons' smearing of 0.4 eV, with which the phonons were calculated, can hide a weak charge-density wave. For the sums over the Fermi surface, the phonons and their coupling were interpolated onto a much denser mesh.", "The resistivity that is given without an axis is the inverse of the conductivity's mean over directions, the mean free path is a mean too, and the plasma energy a root mean square.", "In our tests on 20 superconductors, λ in r²SCAN was typically 1.5 times the value inferred from experiment."], "caution": "Some of these results are doubtful; see the notes after them.", "values": {"resistivity_300K_microohm_cm": 98, "resistivity_by_axis_300K_microohm_cm": {"a": 130, "c": 65}, "resistivity_rise_300K_percent_per_K": 0.34, "resistivity_77K_microohm_cm": 22, "resistivity_of_8nm_wire_along_best_of_three_axes_300K_microohm_cm": 75, "current_weighted_mean_free_path_300K_nm": 2.4, "drude_lifetime_300K_fs": 3.5, "electronic_thermal_conductivity_by_wiedemann_franz_300K_W_per_m_K": 7.4, "plasma_energy_eV": 3.8, "plasma_energy_by_axis_eV": {"a": 3.7, "c": 3.9}, "root_mean_square_fermi_speed_1e6_m_per_s": 0.35, "states_of_both_spins_at_fermi_level_per_eV_per_atom": 0.88, "electron_phonon_coupling_lambda": 1.98, "transport_electron_phonon_coupling": 1.6, "phonon_energy_below_which_half_of_the_transport_coupling_lies_meV": 7.1, "phonon_energy_below_which_half_of_the_resistivity_at_77K_lies_meV": 6.9}, "structure": {"cell": {"a": 5.716, "c": 8.215}, "sites": [["Ca", "4f", "1/3", "2/3", 0.0702], ["Zr", "2a", 0, 0, 0], ["Ir", "6h", 0.8232, 0.6464, 0.25]], "relaxed_in": "r²SCAN", "starting_structure": "a guess, made by putting other elements into another crystal's structure, and relaxing or resizing it with learned potentials"}, "ground_state": {"method": "r²SCAN", "program": "dft", "energy_above_hull_meV_per_atom": 0, "magnetic_order": "none"}, "notes_on_the_results": {"notes": ["A separate calculation in PBEsol, with spin–orbit coupling, gave 170 μΩ cm at 300 K, so either value may be well off.", "The density of states is averaged over much less than 0.1 eV, and a mean over that range differs from it.", "In μΩ cm, the resistivity is 1207 times the transport coupling, λ_tr, over the square of the plasma energy in eV, times 0.99 for how fully 300 K excites the phonons, and times 0.73 for the rest: the current favours the states that scatter least, and the bands change within kT of the Fermi level. The rise with temperature and the value at 77 K are by Ziman's formula, which at 77 K lay 10 to 80% above the full Boltzmann equation in our tests.", "The mean free path is so short that a real crystal's resistivity would begin to saturate, below the value given. The wire is a square one along c, the best of three directions at right angles, whose walls scatter every electron diffusely. Wires in other directions may differ: in our two tests on cubic metals, they gave up to 7% more in NiAl, and about twice as much in ReO₃.", "The mean free path isn't scaled to the converged plasma energy, and its convergence with the mesh for the Fermi surface wasn't checked. With an eighth of the points on the mesh for the Fermi surface, the resistivity comes out 3% lower, and changes by up to 6% along single directions, and the wire's differs by 5%. That is usually mostly the coarser mesh's own error, and no error bar. The full mesh's density of states is within 3% of the converged one. The phonons' own mesh wasn't refined.", "Its λ is over 1.3, and one so large is often overstated. In our test, three compounds with one got about two to four times the λ that measurements give. The resistivity rises with λ. The Fermi level lies on a narrow peak, where the density of states is 33% above its mean over about 0.2 eV either way. The smeared phonons don't feel that peak, and scattering would wash it out, so λ may be too high. Spin–orbit coupling is left out, which may matter with Ir."]}, "run_times": {"this_property": ["r²SCAN single point, 2 runs (12 atoms): 7 s (48 k-points) and 26 s (486 k-points) on 4 vCPUs (Intel Xeon).", "r²SCAN relaxation (12 atoms, 245 k-points, 2 steps): 9 s on 16 vCPUs (Intel Xeon).", "r²SCAN DFPT electron–phonon coupling with its ground state, Boltzmann resistivity and Eliashberg equations (12 atoms, 6×6×6 k-mesh, 2×2×2 q-mesh, 14×14×14 fine k- and q-mesh): 21 min on 60 vCPUs (Intel Xeon).", "Together these used 21 vCPU-hours."]}}